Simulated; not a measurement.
{"material": "amorphous Zr₀.₉La₀.₁O₁.₁₉N₀.₅₁ on GaN", "family": "amorphous insulators on GaN and silicon carbide", "design": {"channel": "GaN", "host": "Zr", "guest": "La", "share": 0.1, "nitrogen": 0.3}, "what": "one periodic stack of amorphous Zr₀.₉La₀.₁O₁.₁₉N₀.₅₁ and GaN(0001), with two interfaces", "formula": "Ga120La4Zr36H18N142O54", "method": "Quenched from the melt with the learned potential PET-MAD, and partly relaxed in r²SCAN with the channel's inner planes held. The barriers use this stack's line-up, HSE06 edges for the channel, and dielectric-dependent PBE0 edges for the vibrating glass. The channel is two mirrored halves, whose backs are capped with hydrogen and face each other across a gap.", "check_against_measurements": {"summary": "Barriers for holes were compared with 18 photoemission values from three groups, mostly of simple oxides on GaN. A change of insulator within one group's values was 0.63 eV off, against 1.03 eV for predicting no change, but among the metal oxides alone it was hardly better than predicting no change. Barriers for electrons failed the same check (1.6 eV off, no better than no change), and oxynitrides, the interface's own dipole and the other properties are unchecked.", "properties": {"barrier for holes": {"bar": "missed, with an error in a change of 0.63 eV, where 0.5 was allowed and predicting no change gives 1.03", "least_change_taken_as_resolved": "0.65 eV"}}, "failed": {"barrier for electrons": "an error in a change of 1.63 eV, against a bar of 0.50 and 1.60 for predicting no change"}}, "known_limit": "Against 12 measured cases on GaN and SiC, ten of this method's conduction edges were within about 0.8 eV, as often high as low. MgO's was about 3 eV too low, and that of an oxide of Al and Ti 1.5 eV too high. So a change in the barrier for electrons between insulators was no better than predicting none.", "caveats": ["By our own rule, a cell is partly crystallised if its cations' strongest Bragg peak is over half a perfect crystal's. Glassy ones have 0.15 to 0.4 of it, and some lie between.", "The hybrid's gaps of these glasses can miss those of real films by about 2 eV either way. Silica's is 9.9 eV against a measured 8.9 (Afanas'ev and Stesmans, 2000), and MgO's barriers on GaN are 2.3 eV for holes and 0.1 for electrons, against a measured 1.2 and 2.8 (Supardan and colleagues, 2019)."], "against_photoemission": "This very pair wasn't compared. In the check's ZrO₂ on GaN, the insulator's conduction edge over the channel's valence edge is 0.32 eV below one group's measured value, and the barrier for holes is 0.75 eV above one group's measured value. Nitrogen moves the valence edge, and this design may miss by another amount.", "quench_ps": 13.8, "partly_crystallised": false, "strongest_bragg_peak_of_the_cations": 0.398, "barriers_ev": {"electrons": 0.765, "holes": -0.17}, "r2scan_gap_at_one_k_point_ev": 1.829, "largest_force_left_ev_angstrom": 0.359, "structure_from_learned_potential": {"lattice_angstrom": [[9.567, 5.524, 0.0], [-9.567, 5.524, 0.0], [0.0, 0.0, 45.74]], "sites_fractional": [["Ga", 0.0004, 0.5025, 0.6149], ["Ga", 0.1688, 0.8384, 0.6134], ["Ga", 0.0002, 0.0015, 0.6053], ["Ga", 0.1691, 0.3408, 0.6165], ["Ga", 0.3318, 0.6692, 0.6156], ["Ga", 0.337, 0.1758, 0.6141], ["Ga", 0.5062, 0.509, 0.6126], ["Ga", 0.6654, 0.8343, 0.6115], ["Ga", 0.499, 0.004, 0.6142], ["Ga", 0.6684, 0.3362, 0.6141], ["Ga", 0.832, 0.6683, 0.6118], ["Ga", 0.8356, 0.1718, 0.6161], ["N", 0.1668, 0.6687, 0.5997], ["N", 0.3343, 0.008, 0.5996], ["N", 0.1678, 0.1729, 0.6009], ["N", 0.334, 0.5037, 0.6005], ["N", 0.4974, 0.8352, 0.5999], ["N", 0.5033, 0.3394, 0.5995], ["N", 0.6684, 0.6719, 0.5975], ["N", 0.8339, 0.0047, 0.5993], ["N", 0.6682, 0.1686, 0.5998], ["N", 0.8339, 0.5008, 0.5993], ["N", 0.0019, 0.8361, 0.5979], ["N", 0.0027, 0.3355, 0.6007], ["Ga", 0.1667, 0.6662, 0.5572], ["Ga", 0.3337, 0.001, 0.557], ["Ga", 0.1693, 0.1701, 0.5563], ["Ga", 0.3332, 0.501, 0.5574], ["Ga", 0.4983, 0.833, 0.557], ["Ga", 0.5014, 0.3344, 0.5568], ["Ga", 0.6667, 0.6669, 0.5557], ["Ga", 0.8315, 0.0011, 0.5558], ["Ga", 0.6669, 0.167, 0.5572], ["Ga", 0.8335, 0.4991, 0.5568], ["Ga", 0.0005, 0.8318, 0.5553], ["Ga", 0.0004, 0.3337, 0.5577], ["N", 0.0, 0.5, 0.5426], ["N", 0.1667, 0.8333, 0.5426], ["N", 0.0, 0.0, 0.5426], ["N", 0.1667, 0.3333, 0.5426], ["N", 0.3333, 0.6667, 0.5426], ["N", 0.3333, 0.1667, 0.5426], ["N", 0.5, 0.5, 0.5426], ["N", 0.6667, 0.8333, 0.5426], ["N", 0.5, 0.0, 0.5426], ["N", 0.6667, 0.3333, 0.5426], ["N", 0.8333, 0.6667, 0.5426], ["N", 0.8333, 0.1667, 0.5426], ["Ga", 0.0, 0.5, 0.4998], ["Ga", 0.1667, 0.8333, 0.4998], ["Ga", 0.0, 0.0, 0.4998], ["Ga", 0.1667, 0.3333, 0.4998], ["Ga", 0.3333, 0.6667, 0.4998], ["Ga", 0.3333, 0.1667, 0.4998], ["Ga", 0.5, 0.5, 0.4998], ["Ga", 0.6667, 0.8333, 0.4998], ["Ga", 0.5, 0.0, 0.4998], ["Ga", 0.6667, 0.3333, 0.4998], ["Ga", 0.8333, 0.6667, 0.4998], ["Ga", 0.8333, 0.1667, 0.4998], ["N", 0.1667, 0.6667, 0.4859], ["N", 0.3333, 1.0, 0.4859], ["N", 0.1667, 0.1667, 0.4859], ["N", 0.3333, 0.5, 0.4859], ["N", 0.5, 0.8333, 0.4859], ["N", 0.5, 0.3333, 0.4859], ["N", 0.6667, 0.6667, 0.4859], ["N", 0.8333, 1.0, 0.4859], ["N", 0.6667, 0.1667, 0.4859], ["N", 0.8333, 0.5, 0.4859], ["N", 0.0, 0.8333, 0.4859], ["N", 1.0, 0.3333, 0.4859], ["Ga", 0.1667, 0.6667, 0.4431], ["Ga", 0.3333, 1.0, 0.4431], ["Ga", 0.1667, 0.1667, 0.4431], ["Ga", 0.3333, 0.5, 0.4431], ["Ga", 0.5, 0.8333, 0.4431], ["Ga", 0.5, 0.3333, 0.4431], ["Ga", 0.6667, 0.6667, 0.4431], ["Ga", 0.8333, 1.0, 0.4431], ["Ga", 0.6667, 0.1667, 0.4431], ["Ga", 0.8333, 0.5, 0.4431], ["Ga", 0.0, 0.8333, 0.4431], ["Ga", 1.0, 0.3333, 0.4431], ["N", 0.0, 0.5, 0.4291], ["N", 0.1667, 0.8333, 0.4291], ["N", 0.0, 0.0, 0.4291], ["N", 0.1667, 0.3333, 0.4291], ["N", 0.3333, 0.6667, 0.4291], ["N", 0.3333, 0.1667, 0.4291], ["N", 0.5, 0.5, 0.4291], ["N", 0.6667, 0.8333, 0.4291], ["N", 0.5, 0.0, 0.4291], ["N", 0.6667, 0.3333, 0.4291], ["N", 0.8333, 0.6667, 0.4291], ["N", 0.8333, 0.1667, 0.4291], ["Ga", 0.0, 0.5, 0.3863], ["Ga", 0.1667, 0.8333, 0.3863], ["Ga", 0.0, 0.0, 0.3863], ["Ga", 0.1667, 0.3333, 0.3863], ["Ga", 0.3333, 0.6667, 0.3863], ["Ga", 0.3333, 0.1667, 0.3863], ["Ga", 0.5, 0.5, 0.3863], ["Ga", 0.6667, 0.8333, 0.3863], ["Ga", 0.5, 0.0, 0.3863], ["Ga", 0.6667, 0.3333, 0.3863], ["Ga", 0.8333, 0.6667, 0.3863], ["Ga", 0.8333, 0.1667, 0.3863], ["N", 0.1667, 0.6667, 0.3723], ["N", 0.3333, 1.0, 0.3723], ["N", 0.1667, 0.1667, 0.3723], ["N", 0.3333, 0.5, 0.3723], ["N", 0.5, 0.8333, 0.3723], ["N", 0.5, 0.3333, 0.3723], ["N", 0.6667, 0.6667, 0.3723], ["N", 0.8333, 1.0, 0.3723], ["N", 0.6667, 0.1667, 0.3723], ["N", 0.8333, 0.5, 0.3723], ["N", 0.0, 0.8333, 0.3723], ["N", 1.0, 0.3333, 0.3723], ["H", 0.3333, 1.0, 0.35], ["H", 0.1667, 0.1667, 0.35], ["H", 0.3333, 0.5, 0.35], ["H", 0.5, 0.8333, 0.35], ["H", 0.6667, 0.6667, 0.35], ["H", 0.6667, 0.1667, 0.35], ["H", 0.8333, 0.5, 0.35], ["H", 0.0, 0.8333, 0.35], ["H", 1.0, 0.3333, 0.35], ["Ga", 0.9825, 0.4863, 0.0009], ["Ga", 0.1606, 0.8288, 0.9976], ["Ga", 0.0007, 0.0005, 0.0002], ["Ga", 0.1625, 0.3391, 0.9957], ["Ga", 0.3289, 0.6624, 0.0068], ["Ga", 0.3369, 0.1658, 0.9963], ["Ga", 0.4988, 0.4982, 0.9961], ["Ga", 0.661, 0.8326, 0.0011], ["Ga", 0.4967, 0.9999, 0.002], ["Ga", 0.6852, 0.3382, 0.0031], ["Ga", 0.8289, 0.6703, 0.0021], ["Ga", 0.833, 0.1616, 0.9993], ["N", 0.1573, 0.6582, 0.0124], ["N", 0.3269, 0.9965, 0.0135], ["N", 0.1718, 0.1739, 0.011], ["N", 0.3327, 0.4965, 0.0134], ["N", 0.4937, 0.8319, 0.0155], ["N", 0.5074, 0.3329, 0.0111], ["N", 0.6589, 0.6647, 0.0141], ["N", 0.8309, 0.9968, 0.0142], ["N", 0.6683, 0.1641, 0.0144], ["N", 0.8344, 0.5094, 0.0172], ["N", 0.0003, 0.834, 0.0143], ["N", 0.9962, 0.328, 0.0143], ["Ga", 0.1638, 0.6661, 0.0569], ["Ga", 0.3316, 1.0, 0.0562], ["Ga", 0.1681, 0.1684, 0.0551], ["Ga", 0.3333, 0.4971, 0.0567], ["Ga", 0.5006, 0.8341, 0.0581], ["Ga", 0.5004, 0.3333, 0.0555], ["Ga", 0.6651, 0.6657, 0.0566], ["Ga", 0.8336, 0.0, 0.0568], ["Ga", 0.6677, 0.1664, 0.0574], ["Ga", 0.8337, 0.5015, 0.0587], ["Ga", 0.0004, 0.8337, 0.0567], ["Ga", 0.0002, 0.3321, 0.0566], ["N", 0.0, 0.5, 0.0708], ["N", 0.1667, 0.8333, 0.0708], ["N", 0.0, 0.0, 0.0708], ["N", 0.1667, 0.3333, 0.0708], ["N", 0.3333, 0.6667, 0.0708], ["N", 0.3333, 0.1667, 0.0708], ["N", 0.5, 0.5, 0.0708], ["N", 0.6667, 0.8333, 0.0708], ["N", 0.5, 0.0, 0.0708], ["N", 0.6667, 0.3333, 0.0708], ["N", 0.8333, 0.6667, 0.0708], ["N", 0.8333, 0.1667, 0.0708], ["Ga", 0.0, 0.5, 0.1136], ["Ga", 0.1667, 0.8333, 0.1136], ["Ga", 0.0, 0.0, 0.1136], ["Ga", 0.1667, 0.3333, 0.1136], ["Ga", 0.3333, 0.6667, 0.1136], ["Ga", 0.3333, 0.1667, 0.1136], ["Ga", 0.5, 0.5, 0.1136], ["Ga", 0.6667, 0.8333, 0.1136], ["Ga", 0.5, 0.0, 0.1136], ["Ga", 0.6667, 0.3333, 0.1136], ["Ga", 0.8333, 0.6667, 0.1136], ["Ga", 0.8333, 0.1667, 0.1136], ["N", 0.1667, 0.6667, 0.1276], ["N", 0.3333, 1.0, 0.1276], ["N", 0.1667, 0.1667, 0.1276], ["N", 0.3333, 0.5, 0.1276], ["N", 0.5, 0.8333, 0.1276], ["N", 0.5, 0.3333, 0.1276], ["N", 0.6667, 0.6667, 0.1276], ["N", 0.8333, 1.0, 0.1276], ["N", 0.6667, 0.1667, 0.1276], ["N", 0.8333, 0.5, 0.1276], ["N", 0.0, 0.8333, 0.1276], ["N", 1.0, 0.3333, 0.1276], ["Ga", 0.1667, 0.6667, 0.1703], ["Ga", 0.3333, 1.0, 0.1703], ["Ga", 0.1667, 0.1667, 0.1703], ["Ga", 0.3333, 0.5, 0.1703], ["Ga", 0.5, 0.8333, 0.1703], ["Ga", 0.5, 0.3333, 0.1703], ["Ga", 0.6667, 0.6667, 0.1703], ["Ga", 0.8333, 1.0, 0.1703], ["Ga", 0.6667, 0.1667, 0.1703], ["Ga", 0.8333, 0.5, 0.1703], ["Ga", 0.0, 0.8333, 0.1703], ["Ga", 1.0, 0.3333, 0.1703], ["N", 0.0, 0.5, 0.1843], ["N", 0.1667, 0.8333, 0.1843], ["N", 0.0, 0.0, 0.1843], ["N", 0.1667, 0.3333, 0.1843], ["N", 0.3333, 0.6667, 0.1843], ["N", 0.3333, 0.1667, 0.1843], ["N", 0.5, 0.5, 0.1843], ["N", 0.6667, 0.8333, 0.1843], ["N", 0.5, 0.0, 0.1843], ["N", 0.6667, 0.3333, 0.1843], ["N", 0.8333, 0.6667, 0.1843], ["N", 0.8333, 0.1667, 0.1843], ["Ga", 0.0, 0.5, 0.2271], ["Ga", 0.1667, 0.8333, 0.2271], ["Ga", 0.0, 0.0, 0.2271], ["Ga", 0.1667, 0.3333, 0.2271], ["Ga", 0.3333, 0.6667, 0.2271], ["Ga", 0.3333, 0.1667, 0.2271], ["Ga", 0.5, 0.5, 0.2271], ["Ga", 0.6667, 0.8333, 0.2271], ["Ga", 0.5, 0.0, 0.2271], ["Ga", 0.6667, 0.3333, 0.2271], ["Ga", 0.8333, 0.6667, 0.2271], ["Ga", 0.8333, 0.1667, 0.2271], ["N", 0.1667, 0.6667, 0.2411], ["N", 0.3333, 1.0, 0.2411], ["N", 0.1667, 0.1667, 0.2411], ["N", 0.3333, 0.5, 0.2411], ["N", 0.5, 0.8333, 0.2411], ["N", 0.5, 0.3333, 0.2411], ["N", 0.6667, 0.6667, 0.2411], ["N", 0.8333, 1.0, 0.2411], ["N", 0.6667, 0.1667, 0.2411], ["N", 0.8333, 0.5, 0.2411], ["N", 0.0, 0.8333, 0.2411], ["N", 1.0, 0.3333, 0.2411], ["H", 0.3333, 1.0, 0.2634], ["H", 0.1667, 0.1667, 0.2634], ["H", 0.3333, 0.5, 0.2634], ["H", 0.5, 0.8333, 0.2634], ["H", 0.6667, 0.6667, 0.2634], ["H", 0.6667, 0.1667, 0.2634], ["H", 0.8333, 0.5, 0.2634], ["H", 0.0, 0.8333, 0.2634], ["H", 1.0, 0.3333, 0.2634], ["O", 0.6428, 0.1837, 0.9134], ["Zr", 0.9643, 0.7014, 0.9329], ["Zr", 0.4035, 0.9125, 0.8707], ["O", 0.8491, 0.6242, 0.7577], ["Zr", 0.6236, 0.6856, 0.933], ["O", 0.9779, 0.021, 0.8708], ["O", 0.4557, 0.6124, 0.9075], ["Zr", 0.3394, 0.5191, 0.7592], ["O", 0.6741, 0.8458, 0.6521], ["O", 0.9788, 0.2267, 0.7775], ["O", 0.2914, 0.5676, 0.8081], ["O", 0.1973, 0.3638, 0.658], ["La", 0.4083, 0.6103, 0.8578], ["N", 0.1564, 0.8139, 0.9559], ["Zr", 0.069, 0.5583, 0.876], ["N", 0.3313, 0.3453, 0.7761], ["O", 0.0959, 0.6258, 0.8183], ["Zr", 0.0896, 0.9211, 0.8654], ["O", 0.4549, 0.9054, 0.9119], ["N", 0.9879, 0.3683, 0.7133], ["O", 0.0335, 0.8656, 0.8211], ["N", 0.7418, 0.9028, 0.9099], ["Zr", 0.0631, 0.4262, 0.8053], ["Zr", 0.7529, 0.911, 0.8639], ["O", 0.4041, 0.0772, 0.7687], ["N", 0.1443, 0.0749, 0.7457], ["Zr", 0.663, 0.0003, 0.6761], ["Zr", 0.7971, 0.0833, 0.7944], ["O", 0.3557, 0.221, 0.6545], ["O", 0.3166, 0.6654, 0.6573], ["O", 0.9885, 0.9884, 0.9609], ["Zr", 0.657, 0.0138, 0.9318], ["O", 0.9486, 0.3843, 0.8511], ["O", 0.6146, 0.047, 0.7753], ["O", 0.1559, 0.5219, 0.7636], ["N", 0.6348, 0.653, 0.713], ["Zr", 0.99, 0.6756, 0.6741], ["O", 0.5162, 0.8664, 0.7115], ["O", 0.9639, 0.8159, 0.7038], ["N", 0.6454, 0.157, 0.7068], ["O", 0.832, 0.5007, 0.7075], ["La", 0.6095, 0.3694, 0.9291], ["N", 0.9713, 0.5285, 0.9158], ["O", 0.6283, 0.8318, 0.9616], ["O", 0.9714, 0.6882, 0.8661], ["N", 0.3382, 0.0019, 0.7111], ["O", 0.9156, 0.4544, 0.7829], ["Zr", 0.9519, 0.6698, 0.7984], ["Zr", 0.9587, 0.0252, 0.9215], ["O", 0.6582, 0.318, 0.6553], ["Zr", 0.5479, 0.4559, 0.7982], ["N", 0.6686, 0.3819, 0.8737], ["Zr", 0.5183, 0.0993, 0.8083], ["Zr", 0.2742, 0.7408, 0.7906], ["O", 0.7359, 0.6108, 0.9091], ["N", 0.487, 0.4931, 0.9547], ["O", 0.4697, 0.4474, 0.8407], ["Zr", 0.8267, 0.327, 0.6818], ["Zr", 0.7675, 0.7718, 0.6807], ["O", 0.8105, 0.6561, 0.9618], ["Zr", 0.0565, 0.2582, 0.8725], ["La", 0.1222, 0.1112, 0.803], ["N", 0.4765, 0.3271, 0.7091], ["Zr", 0.1523, 0.4993, 0.6849], ["N", 0.8746, 0.1932, 0.8967], ["Zr", 0.1348, 0.8924, 0.7311], ["Zr", 0.4853, 0.1734, 0.6794], ["O", 0.8473, 0.9889, 0.8229], ["Zr", 0.9954, 0.5385, 0.7408], ["Zr", 0.299, 0.4116, 0.9246], ["O", 0.676, 0.7125, 0.8576], ["O", 0.3042, 0.475, 0.7139], ["Zr", 0.5083, 0.0186, 0.736], ["N", 0.8275, 0.1686, 0.6576], ["O", 0.1047, 0.2856, 0.8286], ["O", 0.5027, 0.0019, 0.9621], ["O", 0.0004, 0.8691, 0.9084], ["N", 0.1813, 0.453, 0.8893], ["N", 0.9935, 0.4926, 0.6567], ["Zr", 0.7353, 0.2416, 0.8702], ["O", 0.846, 0.3903, 0.9691], ["O", 0.7853, 0.9461, 0.7046], ["Zr", 0.3142, 0.831, 0.6791], ["O", 0.5614, 0.8811, 0.8565], ["O", 0.7208, 0.1665, 0.8256], ["O", 0.5864, 0.3666, 0.7633], ["O", 0.5116, 0.1179, 0.8572], ["O", 0.2613, 0.7146, 0.8659], ["O", 0.5216, 0.5353, 0.6527], ["Zr", 0.6795, 0.5092, 0.7308], ["Zr", 0.6248, 0.797, 0.7404], ["N", 0.8345, 0.6833, 0.6519], ["N", 0.1445, 0.3888, 0.9562], ["O", 0.8318, 0.1431, 0.9577], ["O", 0.3627, 0.1513, 0.956], ["O", 0.5585, 0.613, 0.7694], ["N", 0.4879, 0.9999, 0.6559], ["O", 0.7899, 0.9518, 0.761], ["O", 0.2403, 0.1147, 0.8475], ["O", 0.4292, 0.7558, 0.7619], ["O", 0.4952, 0.262, 0.8151], ["La", 0.9734, 0.1383, 0.7278], ["O", 0.7517, 0.5686, 0.8174], ["Zr", 0.3669, 0.2188, 0.7469], ["Zr", 0.4409, 0.2688, 0.8605], ["Zr", 0.3868, 0.4041, 0.6791], ["N", 0.1659, 0.8297, 0.6541], ["O", 0.4147, 0.3289, 0.9006], ["O", 0.1371, 0.2075, 0.9099], ["Zr", 0.7592, 0.5868, 0.8641], ["Zr", 0.329, 0.9715, 0.9369], ["N", 0.1442, 0.6742, 0.7067], ["Zr", 0.9587, 0.3473, 0.936], ["N", 0.1253, 0.7626, 0.7662], ["O", 0.2621, 0.9585, 0.8918], ["O", 0.3678, 0.9043, 0.8193]]}, "structure_after_r2scan": {"lattice_angstrom": [[9.567, 5.524, 0.0], [-9.567, 5.524, 0.0], [0.0, 0.0, 45.74]], "sites_fractional": [["Ga", 0.0013, 0.499, 0.6152], ["Ga", 0.1694, 0.8345, 0.6137], ["Ga", 0.0005, 0.9988, 0.6058], ["Ga", 0.1694, 0.3373, 0.6162], ["Ga", 0.3326, 0.6654, 0.6152], ["Ga", 0.3376, 0.1711, 0.6141], ["Ga", 0.5059, 0.5049, 0.6125], ["Ga", 0.667, 0.8309, 0.6123], ["Ga", 0.5012, 0.001, 0.6143], ["Ga", 0.6693, 0.3332, 0.6145], ["Ga", 0.8328, 0.6653, 0.6129], ["Ga", 0.8358, 0.169, 0.6161], ["N", 0.1677, 0.6655, 0.5995], ["N", 0.3353, 0.0043, 0.5997], ["N", 0.1688, 0.1698, 0.6008], ["N", 0.3346, 0.5004, 0.6001], ["N", 0.4994, 0.8319, 0.6], ["N", 0.5038, 0.3358, 0.5996], ["N", 0.6693, 0.6688, 0.598], ["N", 0.8341, 0.0016, 0.5993], ["N", 0.6692, 0.1667, 0.5997], ["N", 0.8346, 0.4984, 0.5996], ["N", 0.0026, 0.8335, 0.5982], ["N", 0.0033, 0.3326, 0.6005], ["Ga", 0.1667, 0.6658, 0.5573], ["Ga", 0.3339, 0.0006, 0.5571], ["Ga", 0.1693, 0.1698, 0.5565], ["Ga", 0.3333, 0.5008, 0.5574], ["Ga", 0.4987, 0.8328, 0.5572], ["Ga", 0.5016, 0.334, 0.557], ["Ga", 0.667, 0.6668, 0.5561], ["Ga", 0.8315, 0.0008, 0.5561], ["Ga", 0.6669, 0.1668, 0.5574], ["Ga", 0.8335, 0.4989, 0.5572], ["Ga", 0.0005, 0.8314, 0.5557], ["Ga", 0.0004, 0.3335, 0.5577], ["N", 0.0, 0.5, 0.5426], ["N", 0.1667, 0.8333, 0.5426], ["N", 0.0, 0.0, 0.5426], ["N", 0.1667, 0.3333, 0.5426], ["N", 0.3333, 0.6667, 0.5426], ["N", 0.3333, 0.1667, 0.5426], ["N", 0.5, 0.5, 0.5426], ["N", 0.6667, 0.8333, 0.5426], ["N", 0.5, 0.0, 0.5426], ["N", 0.6667, 0.3333, 0.5426], ["N", 0.8333, 0.6667, 0.5426], ["N", 0.8333, 0.1667, 0.5426], ["Ga", 0.0, 0.5, 0.4998], ["Ga", 0.1667, 0.8333, 0.4998], ["Ga", 0.0, 0.0, 0.4998], ["Ga", 0.1667, 0.3333, 0.4998], ["Ga", 0.3333, 0.6667, 0.4998], ["Ga", 0.3333, 0.1667, 0.4998], ["Ga", 0.5, 0.5, 0.4998], ["Ga", 0.6667, 0.8333, 0.4998], ["Ga", 0.5, 0.0, 0.4998], ["Ga", 0.6667, 0.3333, 0.4998], ["Ga", 0.8333, 0.6667, 0.4998], ["Ga", 0.8333, 0.1667, 0.4998], ["N", 0.1667, 0.6667, 0.4859], ["N", 0.3333, 1.0, 0.4859], ["N", 0.1667, 0.1667, 0.4859], ["N", 0.3333, 0.5, 0.4859], ["N", 0.5, 0.8333, 0.4859], ["N", 0.5, 0.3333, 0.4859], ["N", 0.6667, 0.6667, 0.4859], ["N", 0.8333, 1.0, 0.4859], ["N", 0.6667, 0.1667, 0.4859], ["N", 0.8333, 0.5, 0.4859], ["N", 0.0, 0.8333, 0.4859], ["N", 1.0, 0.3333, 0.4859], ["Ga", 0.1667, 0.6667, 0.4431], ["Ga", 0.3333, 1.0, 0.4431], ["Ga", 0.1667, 0.1667, 0.4431], ["Ga", 0.3333, 0.5, 0.4431], ["Ga", 0.5, 0.8333, 0.4431], ["Ga", 0.5, 0.3333, 0.4431], ["Ga", 0.6667, 0.6667, 0.4431], ["Ga", 0.8333, 1.0, 0.4431], ["Ga", 0.6667, 0.1667, 0.4431], ["Ga", 0.8333, 0.5, 0.4431], ["Ga", 0.0, 0.8333, 0.4431], ["Ga", 1.0, 0.3333, 0.4431], ["N", 0.0, 0.5, 0.4291], ["N", 0.1667, 0.8333, 0.4291], ["N", 0.0, 0.0, 0.4291], ["N", 0.1667, 0.3333, 0.4291], ["N", 0.3333, 0.6667, 0.4291], ["N", 0.3333, 0.1667, 0.4291], ["N", 0.5, 0.5, 0.4291], ["N", 0.6667, 0.8333, 0.4291], ["N", 0.5, 0.0, 0.4291], ["N", 0.6667, 0.3333, 0.4291], ["N", 0.8333, 0.6667, 0.4291], ["N", 0.8333, 0.1667, 0.4291], ["Ga", 0.0, 0.5, 0.3863], ["Ga", 0.1667, 0.8333, 0.3863], ["Ga", 0.0, 0.0, 0.3863], ["Ga", 0.1667, 0.3333, 0.3863], ["Ga", 0.3333, 0.6667, 0.3863], ["Ga", 0.3333, 0.1667, 0.3863], ["Ga", 0.5, 0.5, 0.3863], ["Ga", 0.6667, 0.8333, 0.3863], ["Ga", 0.5, 0.0, 0.3863], ["Ga", 0.6667, 0.3333, 0.3863], ["Ga", 0.8333, 0.6667, 0.3863], ["Ga", 0.8333, 0.1667, 0.3863], ["N", 0.1667, 0.6667, 0.3723], ["N", 0.3333, 1.0, 0.3723], ["N", 0.1667, 0.1667, 0.3723], ["N", 0.3333, 0.5, 0.3723], ["N", 0.5, 0.8333, 0.3723], ["N", 0.5, 0.3333, 0.3723], ["N", 0.6667, 0.6667, 0.3723], ["N", 0.8333, 1.0, 0.3723], ["N", 0.6667, 0.1667, 0.3723], ["N", 0.8333, 0.5, 0.3723], ["N", 0.0, 0.8333, 0.3723], ["N", 1.0, 0.3333, 0.3723], ["H", 0.3333, 1.0, 0.35], ["H", 0.1667, 0.1667, 0.35], ["H", 0.3333, 0.5, 0.35], ["H", 0.5, 0.8333, 0.35], ["H", 0.6667, 0.6667, 0.35], ["H", 0.6667, 0.1667, 0.35], ["H", 0.8333, 0.5, 0.35], ["H", 0.0, 0.8333, 0.35], ["H", 1.0, 0.3333, 0.35], ["Ga", 0.996, 0.496, 0.0014], ["Ga", 0.1652, 0.8299, 0.9974], ["Ga", 0.999, 0.9987, 0.0001], ["Ga", 0.1644, 0.3371, 0.9959], ["Ga", 0.331, 0.664, 0.0058], ["Ga", 0.3339, 0.1626, 0.9962], ["Ga", 0.4974, 0.4985, 0.9953], ["Ga", 0.663, 0.8329, 0.9998], ["Ga", 0.4992, 0.0002, 0.0009], ["Ga", 0.6667, 0.3336, 0.0088], ["Ga", 0.8289, 0.6676, 0.0002], ["Ga", 0.8351, 0.1671, 0.9983], ["N", 0.1637, 0.6637, 0.0143], ["N", 0.3303, 0.9975, 0.0136], ["N", 0.1703, 0.1705, 0.0115], ["N", 0.3335, 0.498, 0.0135], ["N", 0.4968, 0.8329, 0.015], ["N", 0.4969, 0.3315, 0.0129], ["N", 0.6612, 0.6647, 0.0134], ["N", 0.8305, 0.9999, 0.0137], ["N", 0.6686, 0.1663, 0.0144], ["N", 0.8319, 0.5023, 0.0156], ["N", 0.0002, 0.8311, 0.0137], ["N", 0.9978, 0.3304, 0.0141], ["Ga", 0.1655, 0.6671, 0.0571], ["Ga", 0.3319, 0.9997, 0.0559], ["Ga", 0.1677, 0.168, 0.055], ["Ga", 0.3333, 0.4978, 0.0564], ["Ga", 0.5007, 0.8339, 0.0575], ["Ga", 0.4964, 0.3329, 0.0565], ["Ga", 0.6654, 0.666, 0.0559], ["Ga", 0.8332, 0.0001, 0.0562], ["Ga", 0.6677, 0.1648, 0.0575], ["Ga", 0.835, 0.5027, 0.058], ["Ga", 0.0006, 0.8335, 0.0561], ["Ga", 0.0002, 0.3322, 0.0562], ["N", 0.0, 0.5, 0.0708], ["N", 0.1667, 0.8333, 0.0708], ["N", 0.0, 0.0, 0.0708], ["N", 0.1667, 0.3333, 0.0708], ["N", 0.3333, 0.6667, 0.0708], ["N", 0.3333, 0.1667, 0.0708], ["N", 0.5, 0.5, 0.0708], ["N", 0.6667, 0.8333, 0.0708], ["N", 0.5, 0.0, 0.0708], ["N", 0.6667, 0.3333, 0.0708], ["N", 0.8333, 0.6667, 0.0708], ["N", 0.8333, 0.1667, 0.0708], ["Ga", 0.0, 0.5, 0.1136], ["Ga", 0.1667, 0.8333, 0.1136], ["Ga", 0.0, 0.0, 0.1136], ["Ga", 0.1667, 0.3333, 0.1136], ["Ga", 0.3333, 0.6667, 0.1136], ["Ga", 0.3333, 0.1667, 0.1136], ["Ga", 0.5, 0.5, 0.1136], ["Ga", 0.6667, 0.8333, 0.1136], ["Ga", 0.5, 0.0, 0.1136], ["Ga", 0.6667, 0.3333, 0.1136], ["Ga", 0.8333, 0.6667, 0.1136], ["Ga", 0.8333, 0.1667, 0.1136], ["N", 0.1667, 0.6667, 0.1276], ["N", 0.3333, 1.0, 0.1276], ["N", 0.1667, 0.1667, 0.1276], ["N", 0.3333, 0.5, 0.1276], ["N", 0.5, 0.8333, 0.1276], ["N", 0.5, 0.3333, 0.1276], ["N", 0.6667, 0.6667, 0.1276], ["N", 0.8333, 1.0, 0.1276], ["N", 0.6667, 0.1667, 0.1276], ["N", 0.8333, 0.5, 0.1276], ["N", 0.0, 0.8333, 0.1276], ["N", 1.0, 0.3333, 0.1276], ["Ga", 0.1667, 0.6667, 0.1703], ["Ga", 0.3333, 1.0, 0.1703], ["Ga", 0.1667, 0.1667, 0.1703], ["Ga", 0.3333, 0.5, 0.1703], ["Ga", 0.5, 0.8333, 0.1703], ["Ga", 0.5, 0.3333, 0.1703], ["Ga", 0.6667, 0.6667, 0.1703], ["Ga", 0.8333, 1.0, 0.1703], ["Ga", 0.6667, 0.1667, 0.1703], ["Ga", 0.8333, 0.5, 0.1703], ["Ga", 0.0, 0.8333, 0.1703], ["Ga", 1.0, 0.3333, 0.1703], ["N", 0.0, 0.5, 0.1843], ["N", 0.1667, 0.8333, 0.1843], ["N", 0.0, 0.0, 0.1843], ["N", 0.1667, 0.3333, 0.1843], ["N", 0.3333, 0.6667, 0.1843], ["N", 0.3333, 0.1667, 0.1843], ["N", 0.5, 0.5, 0.1843], ["N", 0.6667, 0.8333, 0.1843], ["N", 0.5, 0.0, 0.1843], ["N", 0.6667, 0.3333, 0.1843], ["N", 0.8333, 0.6667, 0.1843], ["N", 0.8333, 0.1667, 0.1843], ["Ga", 0.0, 0.5, 0.2271], ["Ga", 0.1667, 0.8333, 0.2271], ["Ga", 0.0, 0.0, 0.2271], ["Ga", 0.1667, 0.3333, 0.2271], ["Ga", 0.3333, 0.6667, 0.2271], ["Ga", 0.3333, 0.1667, 0.2271], ["Ga", 0.5, 0.5, 0.2271], ["Ga", 0.6667, 0.8333, 0.2271], ["Ga", 0.5, 0.0, 0.2271], ["Ga", 0.6667, 0.3333, 0.2271], ["Ga", 0.8333, 0.6667, 0.2271], ["Ga", 0.8333, 0.1667, 0.2271], ["N", 0.1667, 0.6667, 0.2411], ["N", 0.3333, 1.0, 0.2411], ["N", 0.1667, 0.1667, 0.2411], ["N", 0.3333, 0.5, 0.2411], ["N", 0.5, 0.8333, 0.2411], ["N", 0.5, 0.3333, 0.2411], ["N", 0.6667, 0.6667, 0.2411], ["N", 0.8333, 1.0, 0.2411], ["N", 0.6667, 0.1667, 0.2411], ["N", 0.8333, 0.5, 0.2411], ["N", 0.0, 0.8333, 0.2411], ["N", 1.0, 0.3333, 0.2411], ["H", 0.3333, 1.0, 0.2634], ["H", 0.1667, 0.1667, 0.2634], ["H", 0.3333, 0.5, 0.2634], ["H", 0.5, 0.8333, 0.2634], ["H", 0.6667, 0.6667, 0.2634], ["H", 0.6667, 0.1667, 0.2634], ["H", 0.8333, 0.5, 0.2634], ["H", 0.0, 0.8333, 0.2634], ["H", 1.0, 0.3333, 0.2634], ["O", 0.6361, 0.1751, 0.9114], ["Zr", 0.976, 0.6699, 0.936], ["Zr", 0.4061, 0.9012, 0.8709], ["O", 0.8548, 0.6065, 0.7587], ["Zr", 0.6201, 0.6782, 0.9315], ["O", 0.9833, 0.9975, 0.8709], ["O", 0.4483, 0.597, 0.9061], ["Zr", 0.3531, 0.5185, 0.7567], ["O", 0.6845, 0.8431, 0.6527], ["O", 0.9989, 0.2275, 0.7787], ["O", 0.3102, 0.5674, 0.8073], ["O", 0.1964, 0.3552, 0.6573], ["La", 0.4295, 0.6139, 0.8557], ["N", 0.1729, 0.8101, 0.9563], ["Zr", 0.0664, 0.5464, 0.8713], ["N", 0.3373, 0.3434, 0.7735], ["O", 0.1082, 0.6159, 0.8188], ["Zr", 0.0905, 0.8993, 0.8638], ["O", 0.4669, 0.9006, 0.9118], ["N", 0.9953, 0.3635, 0.713], ["O", 0.0357, 0.8609, 0.8187], ["N", 0.751, 0.8906, 0.9102], ["Zr", 0.0874, 0.4212, 0.8049], ["Zr", 0.7617, 0.9167, 0.8642], ["O", 0.3978, 0.0569, 0.768], ["N", 0.1523, 0.0683, 0.746], ["Zr", 0.6683, 0.9948, 0.6764], ["Zr", 0.8063, 0.0967, 0.7943], ["O", 0.3543, 0.2072, 0.6546], ["O", 0.3201, 0.6604, 0.6564], ["O", 0.9866, 0.9882, 0.9611], ["Zr", 0.6737, 0.0207, 0.9296], ["O", 0.9553, 0.3637, 0.8486], ["O", 0.6216, 0.0511, 0.7745], ["O", 0.1718, 0.5223, 0.763], ["N", 0.6542, 0.6573, 0.7146], ["Zr", 0.9935, 0.6685, 0.6748], ["O", 0.5263, 0.8599, 0.7112], ["O", 0.9757, 0.8145, 0.7046], ["N", 0.6497, 0.1503, 0.7066], ["O", 0.839, 0.4944, 0.7078], ["La", 0.6069, 0.3625, 0.9269], ["N", 0.952, 0.5104, 0.9081], ["O", 0.6329, 0.8303, 0.9606], ["O", 0.9638, 0.6706, 0.8585], ["N", 0.3459, 0.9965, 0.7102], ["O", 0.9295, 0.4403, 0.7833], ["Zr", 0.9572, 0.6584, 0.8003], ["Zr", 0.9685, 0.9926, 0.9197], ["O", 0.663, 0.314, 0.6553], ["Zr", 0.5498, 0.4459, 0.7974], ["N", 0.6626, 0.3699, 0.8716], ["Zr", 0.5127, 0.0896, 0.8075], ["Zr", 0.2827, 0.734, 0.7897], ["O", 0.7169, 0.5946, 0.9065], ["N", 0.4882, 0.4858, 0.9544], ["O", 0.493, 0.4491, 0.8419], ["Zr", 0.8314, 0.3198, 0.6823], ["Zr", 0.7851, 0.7782, 0.6825], ["O", 0.8131, 0.6512, 0.9601], ["Zr", 0.0468, 0.2382, 0.8719], ["La", 0.1313, 0.1072, 0.8034], ["N", 0.4815, 0.3219, 0.7086], ["Zr", 0.1574, 0.4953, 0.685], ["N", 0.8533, 0.1578, 0.8933], ["Zr", 0.1454, 0.8861, 0.7321], ["Zr", 0.4912, 0.1673, 0.6797], ["O", 0.8676, 0.028, 0.8267], ["Zr", 0.9999, 0.5314, 0.7423], ["Zr", 0.2973, 0.3964, 0.9238], ["O", 0.6889, 0.7197, 0.8542], ["O", 0.3091, 0.4687, 0.7121], ["Zr", 0.5117, 0.0066, 0.7357], ["N", 0.8304, 0.163, 0.6573], ["O", 0.1397, 0.2949, 0.831], ["O", 0.5168, 0.0087, 0.9614], ["O", 0.0037, 0.8333, 0.9082], ["N", 0.147, 0.4251, 0.8949], ["N", 0.9956, 0.4877, 0.6568], ["Zr", 0.7327, 0.2332, 0.8685], ["O", 0.9587, 0.4897, 0.9625], ["O", 0.7958, 0.9489, 0.7064], ["Zr", 0.318, 0.8257, 0.6784], ["O", 0.5669, 0.8764, 0.8564], ["O", 0.7148, 0.1692, 0.8239], ["O", 0.59, 0.3541, 0.7633], ["O", 0.5084, 0.1064, 0.8561], ["O", 0.2688, 0.6988, 0.8674], ["O", 0.5191, 0.524, 0.6525], ["Zr", 0.6856, 0.5017, 0.731], ["Zr", 0.64, 0.7981, 0.7424], ["N", 0.8404, 0.6819, 0.6528], ["N", 0.1596, 0.3818, 0.9565], ["O", 0.8315, 0.1757, 0.9573], ["O", 0.3647, 0.1455, 0.9566], ["O", 0.5689, 0.6086, 0.7696], ["N", 0.4942, 0.9941, 0.6558], ["O", 0.8007, 0.9532, 0.7642], ["O", 0.2399, 0.095, 0.8479], ["O", 0.4429, 0.7596, 0.7615], ["O", 0.4692, 0.2427, 0.8133], ["La", 0.9884, 0.1398, 0.7291], ["O", 0.7519, 0.5536, 0.8155], ["Zr", 0.3748, 0.212, 0.7467], ["Zr", 0.4388, 0.256, 0.8596], ["Zr", 0.3847, 0.3907, 0.6781], ["N", 0.1676, 0.8232, 0.6542], ["O", 0.4079, 0.31, 0.9001], ["O", 0.1298, 0.1891, 0.9095], ["Zr", 0.7502, 0.5753, 0.8624], ["Zr", 0.3411, 0.9689, 0.9363], ["N", 0.1522, 0.6705, 0.7064], ["Zr", 0.9902, 0.3612, 0.9324], ["N", 0.1275, 0.7489, 0.7662], ["O", 0.2654, 0.9451, 0.892], ["O", 0.3716, 0.8917, 0.8194]]}, "definitions": "The barrier for holes is the channel's valence edge less the insulator's, and that for electrons is the insulator's conduction edge less the channel's. By our own rule, the glass's valence edge passes over one filled level for every 20 anions, which in oxides usually puts it 0.2 to 0.7 eV under the highest, and with nitrogen can put it further. Its conduction edge passes over up to as many empty levels that are spread over fewer than ten atoms.", "run_times": ["r²SCAN and HSE06 on the channel's crystal (4 atoms): 11 s on 16 vCPUs (Intel Xeon).", "melt, quench and vibrations of the glass with PET-MAD, 6 runs (105 atoms): 1,025 to 2,297 s each on 4 vCPUs (AMD EPYC, Intel Xeon).", "r²SCAN relaxation of the glass in the DFT code, 6 runs (105 atoms): 281 to 711 s each on 16 vCPUs (AMD EPYC, Intel Xeon).", "levels of the glass in the DFT code, once with HSE06 and twice with dielectric-dependent PBE0, 6 runs (105 atoms): 314 to 568 s each on 16 vCPUs (AMD EPYC, Intel Xeon).", "melt and quench of the insulator on the channel with PET-MAD, 10 runs (284 atoms): 699 to 1,599 s each on 16 vCPUs (AMD EPYC, Intel Xeon).", "r²SCAN relaxation of the stack in the DFT code, 10 runs (374 atoms): 461 to 2,555 s each on 16 vCPUs (AMD EPYC, Intel Xeon)."]}